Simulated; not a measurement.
{"formula": "HfSn(BO3)2", "space_group": "R-3", "property": "refractive index and optical absorption", "method": {"name": "r²SCAN by independent particles, moved to HSE06's gap, without excitons, local fields, phonons or spin–orbit coupling", "program": "dft", "known_error": "In our tests on 54 crystals with direct gaps over 1.2 eV, it missed the refractive index measured below the gap by 3% on average, while Abbe numbers were about a quarter too high, and absorption near the edge was often only half the measured."}, "notes": ["Coordinates of k are in the reciprocal axes of the conventional cell.", "The remaining notes are on the crystal's structure and ground state.", "The gap in r²SCAN is typically 20 to 30% too narrow, by our tests."], "caution": "Some of these results are doubtful; see the notes after them.", "structure": {"cell": {"a": 5.029, "c": 16.495}, "sites": [["Hf", "3a", 0, 0, 0], ["Sn", "3b", 0, 0, 0.5], ["B", "6c", 0, 0, 0.2599], ["O", "18f", 0.0368, 0.4246, 0.4076]], "relaxed_in": "r²SCAN", "starting_structure": "a guess, made by putting other elements into a structure that a learned potential had relaxed, and scaling its cell"}, "values": {"refractive_index_at_long_wavelengths": 1.99, "electronic_permittivity": 3.96, "refractive_index_at_589_nm": 2.04, "refractive_index_at_589_nm_by_polarisation": {"across c": 2.07, "along c": 1.99}, "birefringence_at_long_wavelengths": 0.068, "birefringence_at_589_nm": 0.072, "abbe_number": 27, "onset_of_direct_absorption_at_1_per_μm_eV": 4.92, "onset_above_band_gap_eV": 0.06, "onset_of_direct_absorption_at_10_per_μm_eV": 4.96, "direct_absorption_at_589_nm_per_μm": 0, "efficiency_of_an_ideal_solar_cell_0.5_μm_thick_by_direct_absorption_percent": 0.0}, "ground_state": {"method": "r²SCAN", "program": "dft", "energy_above_hull_meV_per_atom": 68, "magnetic_order": "none"}, "notes_on_the_results": {"notes": ["Every transition is moved up by 0.79 eV, which makes the least direct gap 4.92 eV, as in HSE06. The band gap in HSE06 is 4.86 eV, and without phonons nothing is absorbed between the two.", "The transition across r²SCAN's least direct gap, at a point near k = (0.42, 0.06, 0.57), is allowed: its Kane energy 2|p|²/m is 1.67 eV, as a mean over polarisations (2.4 across c and 0.12 along c).", "Some polarisation reaches 1 per μm at 4.92 eV, and at 5.00 eV all of them do, a spread of 0.08 eV. By axis, it is first reached at 4.92 eV across c and 5.00 eV along c.", "Up to 12 eV, the mean ε₂, smoothed by 0.1 eV, has peaks of 6.5 at 5.5 eV, 6.1 at 8.0 eV and 3.0 at 10.8 eV.", "Spin–orbit coupling, which is left out, narrows the least direct gap by 0.08 eV, and may move the onsets by as much.", "The onsets share the error of HSE06's gap. In our tests on crystals other than halides to which it gave 4 to 6 eV, HSE06 missed 14 measured band gaps by 0.4 eV on average, nearly always too narrow, and 28 edges of absorption by as much, either way."]}, "run_times": {"this_property": ["HSE06 single point with band energies (10 atoms, 50 k-points, bands at 4 k-points): 11 s on 16 vCPUs (AMD EPYC).", "r²SCAN single point with independent-particle optics (10 atoms, 196 k-points, 74 bands, k·p interpolation between the k-points): 26 s on 4 vCPUs (AMD EPYC).", "r²SCAN single point with independent-particle optics (10 atoms, 196 k-points, 1 k-point for the optics, 22 empty bands): 10 s on 4 vCPUs (AMD EPYC).", "Together these used 5.3 vCPU-minutes."]}}